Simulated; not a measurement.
{"case": "Tl in place of Ge or Si at the interface of Ge on Si(001)", "method": "The results below are calculated by density functional theory, and not measured. Each follows the name of its functional. The learned potential PET-MAD relaxed 135 starting structures. From its lowest and displacements of the best, r²SCAN in our DFT code (PAW, 500 eV, Gaussian smearing of 0.1 eV) relaxed 20 to 0.02 eV/Å on a shifted 3×3 k-mesh, and gave the listed sites' values on 7×7. The cell keeps the clean superlattice's size. HSE06, also in our DFT code, ran on the whole cell at r²SCAN's structures. Its value is its difference from r²SCAN on 3×3, added to r²SCAN's. Taking that on 2×2 instead moves the energies and shifts that are given by up to 0.01 eV. Band edges are the bulk crystal's in the same functional, placed in the cell by the potential at its atoms. For the lower density, only each region's lowest site, and any undistorted rival of a distorted one, were relaxed again by r²SCAN in a wider cell, with spin where they had it and values on 4×4. The meshes leave a change of under about 0.03 eV between the densities unresolved. A site has spin only where a moment is given. Nothing has spin–orbit coupling.", "check_against_measurements": "Eight partition energies, of B, P and As between Si or Ge and SiGe and of Be and Zn at junctions on GaAs and InP, were compared with values worked out from measured concentrations, after scaling to the measured alloy where that differed. r²SCAN had the preferred side right in all eight and missed them by 0.05 eV (root mean square), and HSE06 by 0.07 eV, against 0.12 eV for guessing no preference. Arsenic was tested only against Ge, and the values on Si are means over two ordered alloys, of which that with 25% Ge gave P no preference. No measurement tested the segregation energies to the interface itself, the shifts, the offsets, any interstitial, any other dopant or host, or any other sort of junction.", "numerical_checks": "In 13 cases at such junctions, r²SCAN single points in VASP came within 0.02 eV of our DFT code's for one segregation energy each and any shift, and a finer k-mesh moved those by up to 0.02 eV. A longer search found no lower site for that energy. In eight more, with Li, Na, Cu, Br, Tl, Pb, Sc and Cd, r²SCAN in VASP came within 0.03 eV.", "limits": "This is one ordered interface at 0 K, with one dopant atom in each cell. It has no steps, dislocations, vacancies, clusters or second phases, which can dominate a real sample, and nothing tests whether so much of the dopant would dissolve.", "interface": "Calculated figures here are r²SCAN's, unless another method is named. The cell is a coherent (001) superlattice of 27 Å of Si and 29 Å of Ge, in the diamond structure, at r²SCAN's lattice constant of Si (a = 5.444 Å). The Ge is compressed by 4.1% in the plane. In r²SCAN the clean cell has a gap of only 0.17 eV on a k-mesh through Γ, so a small shift of the bands can move charge between the layers. The atoms and the period were relaxed in r²SCAN from the ideal lattice's sites. No intermixed or stepped interface was tried, and there are no dislocations.", "definitions": "The segregation energy is that of the cell with Tl on the lowest site found at the interface, less that with it on the lowest found in one side's interior, both in place of Ge or Si. It is negative where the dopant prefers the interface, which reaches from about 3.6 Å under the boundary to 2.9 Å over it. The boundary is the height at which Si, below, meets Ge. The energies in sites count from that lowest site at the interface. Every cell is neutral and has one dopant, so in an interior too the dopants form a sheet. Its carriers can pass to the other side, 1 to 2 nm away, so that reference isn't a bulk crystal's at a set Fermi level. The shift is the rise that the dopant gives to the bands of Ge against those of Si, from the electrostatic potential at each side's deep atoms, followed along its slope to the boundary. Only one of the cell's two interfaces is doped. An offset is the edge of Ge less that of Si. Tl was also tried as an interstitial, with DFT only where the potential put that near the lowest. Sites that replace different atoms are compared at the chemical potentials that the crystals Si and Ge set.", "dopant_density_in_1e14_per_cm2": 1.69, "segregation_energy_eV": {"from the interior of Si": {"r2SCAN": -0.45, "HSE06": -0.52}, "from the interior of Ge": {"r2SCAN": 0.08, "HSE06": 0.07}}, "band_offset_shift_eV": {"r2SCAN": null, "HSE06": null}, "lowest_site_at_the_interface": {"relaxed_in": "r2SCAN", "place": "the second atomic layer of Ge", "sort": "in place of Ge", "height_over_the_boundary_A": 2.2, "neighbours": "4 Ge at 2.56 to 2.60 Å", "replaces_atom": 85}, "partition_energy_eV": {"inside Ge less inside Si": {"r2SCAN": -0.53, "HSE06": -0.59}}, "band_offsets_eV": {"r2SCAN": {"clean": {"valence": 0.81, "conduction": 0.32}}, "HSE06": {"clean": {"valence": 0.87, "conduction": 0.27}}}, "at_a_lower_density_in_r2SCAN": {"dopant_density_in_1e14_per_cm2": 0.84, "segregation_energy_eV": {"from the interior of Si": -0.36, "from the interior of Ge": 0.1}, "band_offset_shift_eV": null, "neighbours_at_the_interface": "4 Ge at 2.56 to 2.57 Å"}, "sites": [{"relaxed_in": "r2SCAN", "place": "the interior of Si", "sort": "in place of Si", "height_over_the_boundary_A": -14.3, "neighbours": "4 Si at 2.54 to 2.55 Å", "replaces_atom": 37, "counts_as_the_interface": false, "energy_eV": {"r2SCAN": 0.45, "HSE06": 0.52}}, {"relaxed_in": "r2SCAN", "place": "the sixth atomic layer of Si", "sort": "in place of Si", "height_over_the_boundary_A": -7.5, "neighbours": "4 Si at 2.54 to 2.55 Å", "replaces_atom": 57, "counts_as_the_interface": false, "energy_eV": {"r2SCAN": 0.44}}, {"relaxed_in": "r2SCAN", "place": "the third atomic layer of Si", "sort": "in place of Si", "height_over_the_boundary_A": -3.4, "neighbours": "4 Si at 2.53 to 2.56 Å", "replaces_atom": 69, "counts_as_the_interface": true, "energy_eV": {"r2SCAN": 0.36}, "band_offset_shift_eV": {"r2SCAN": null}}, {"relaxed_in": "r2SCAN", "place": "the second atomic layer of Si", "sort": "in place of Si", "height_over_the_boundary_A": -2.1, "neighbours": "4 Si at 2.52 to 2.56 Å", "replaces_atom": 73, "counts_as_the_interface": true, "energy_eV": {"r2SCAN": 0.35}, "band_offset_shift_eV": {"r2SCAN": null}}, {"relaxed_in": "r2SCAN", "place": "the first atomic layer of Si", "sort": "in place of Si", "height_over_the_boundary_A": -0.8, "neighbours": "2 Si at 2.50 Å and 2 Ge at 2.63 to 2.64 Å", "replaces_atom": 77, "counts_as_the_interface": true, "energy_eV": {"r2SCAN": 0.21}, "band_offset_shift_eV": {"r2SCAN": null}}, {"relaxed_in": "r2SCAN", "place": "the first atomic layer of Ge", "sort": "in place of Ge", "height_over_the_boundary_A": 0.6, "neighbours": "2 Si at 2.50 Å and 2 Ge at 2.63 Å", "replaces_atom": 81, "counts_as_the_interface": true, "energy_eV": {"r2SCAN": 0.18}, "band_offset_shift_eV": {"r2SCAN": null}}, {"relaxed_in": "r2SCAN", "place": "the second atomic layer of Ge", "sort": "in place of Ge", "height_over_the_boundary_A": 2.2, "neighbours": "4 Ge at 2.56 to 2.60 Å", "replaces_atom": 85, "counts_as_the_interface": true, "energy_eV": {"r2SCAN": 0.0, "HSE06": 0.0}, "band_offset_shift_eV": {"r2SCAN": null, "HSE06": null}}, {"relaxed_in": "r2SCAN", "place": "the interior of Ge", "sort": "in place of Ge", "height_over_the_boundary_A": 13.8, "neighbours": "4 Ge at 2.57 to 2.58 Å", "replaces_atom": 117, "counts_as_the_interface": false, "energy_eV": {"r2SCAN": -0.08, "HSE06": -0.07}}], "change_in_an_electrons_potential_energy": {"about": "In r²SCAN, with the dopant on that lowest site: the median over the other atoms in slices of 4 Å, against the deep atoms of Si.", "height_over_the_boundary_A": [-26, -22, -18, -14, -10, -6, -2, 2, 7, 10, 14, 18, 22, 25, 28], "eV": [-0.04, -0.03, -0.02, 0.0, 0.01, 0.03, 0.03, -0.02, -0.04, -0.07, -0.08, -0.07, -0.06, -0.06, -0.05]}, "why_null": ["For r²SCAN's shift, HSE06's shift, the lower density's shift and a shift in sites: the doped cell has a partly filled band or bent bands, so that the shift depends on where it's read."], "structures": {"about": "Cartesian positions in Å, both relaxed in r²SCAN. The doped one has the lowest site at the interface, and began from PET-MAD's relaxed structure. Atoms count from 1.", "cell": [[7.6995, 0.0, 0.0], [0.0, 7.6995, 0.0], [0.0, 0.0, 56.3538]], "boundary_z": 27.24, "clean": ["Si -0.001 0.001 0.698", "Si -0.001 3.850 0.698", "Si 3.849 0.000 0.698", "Si 3.849 3.850 0.699", "Si 1.924 0.000 2.054", "Si 1.924 3.850 2.054", "Si 5.774 0.000 2.054", "Si 5.774 3.850 2.054", "Si 1.924 1.925 3.415", "Si 1.924 5.775 3.416", "Si 5.774 1.925 3.415", "Si 5.774 5.775 3.416", "Si -0.001 1.925 4.776", "Si -0.001 5.775 4.776", "Si 3.849 1.925 4.776", "Si 3.849 5.775 4.776", "Si -0.001 0.000 6.136", "Si -0.001 3.850 6.136", "Si 3.849 0.000 6.137", "Si 3.849 3.850 6.136", "Si 1.924 0.000 7.497", "Si 1.924 3.850 7.497", "Si 5.774 0.001 7.497", "Si 5.774 3.850 7.497", "Si 1.924 1.925 8.858", "Si 1.924 5.775 8.857", "Si 5.774 1.926 8.857", "Si 5.774 5.775 8.857", "Si -0.001 1.925 10.218", "Si -0.001 5.775 10.218", "Si 3.849 1.925 10.218", "Si 3.849 5.775 10.218", "Si -0.001 0.000 11.578", "Si -0.001 3.850 11.578", "Si 3.849 0.000 11.578", "Si 3.849 3.850 11.578", "Si 1.924 0.000 12.939", "Si 1.924 3.850 12.939", "Si 5.774 0.000 12.939", "Si 5.774 3.850 12.939", "Si 1.924 1.925 14.299", "Si 1.924 5.775 14.299", "Si 5.774 1.925 14.299", "Si 5.774 5.775 14.299", "Si -0.001 1.925 15.660", "Si -0.001 5.774 15.660", "Si 3.849 1.925 15.660", "Si 3.849 5.775 15.660", "Si -0.001 0.000 17.020", "Si -0.001 3.850 17.020", "Si 3.849 0.000 17.020", "Si 3.849 3.850 17.020", "Si 1.924 0.000 18.381", "Si 1.924 3.850 18.381", "Si 5.774 0.000 18.381", "Si 5.774 3.850 18.381", "Si 1.925 1.925 19.741", "Si 1.924 5.775 19.741", "Si 5.774 1.925 19.741", "Si 5.774 5.775 19.741", "Si 0.000 1.924 21.102", "Si -0.001 5.774 21.102", "Si 3.850 1.924 21.102", "Si 3.849 5.774 21.101", "Si -0.001 -0.001 22.462", "Si -0.001 3.849 22.462", "Si 3.849 -0.001 22.462", "Si 3.849 3.849 22.462", "Si 1.924 -0.001 23.822", "Si 1.924 3.849 23.823", "Si 5.773 0.000 23.822", "Si 5.774 3.849 23.823", "Si 1.924 1.924 25.184", "Si 1.925 5.774 25.184", "Si 5.774 1.924 25.184", "Si 5.774 5.774 25.184", "Si -0.001 1.924 26.540", "Si 0.000 5.774 26.540", "Si 3.849 1.924 26.540", "Si 3.849 5.774 26.540", "Ge -0.002 -0.001 27.943", "Ge -0.001 3.849 27.943", "Ge 3.848 -0.001 27.943", "Ge 3.849 3.849 27.943", "Ge 1.923 0.000 29.405", "Ge 1.924 3.849 29.405", "Ge 5.773 -0.001 29.405", "Ge 5.774 3.850 29.404", "Ge 1.925 1.925 30.861", "Ge 1.925 5.774 30.861", "Ge 5.775 1.925 30.861", "Ge 5.775 5.774 30.861", "Ge 0.000 1.925 32.319", "Ge 0.000 5.775 32.319", "Ge 3.850 1.925 32.318", "Ge 3.850 5.774 32.319", "Ge -0.001 0.000 33.777", "Ge -0.001 3.850 33.777", "Ge 3.849 0.000 33.776", "Ge 3.848 3.849 33.777", "Ge 1.924 0.001 35.235", "Ge 1.924 3.850 35.235", "Ge 5.774 0.000 35.235", "Ge 5.774 3.850 35.235", "Ge 1.925 1.925 36.694", "Ge 1.924 5.775 36.692", "Ge 5.775 1.925 36.693", "Ge 5.774 5.775 36.693", "Ge 0.000 1.924 38.151", "Ge -0.001 5.775 38.151", "Ge 3.850 1.926 38.151", "Ge 3.849 5.775 38.151", "Ge 0.000 0.000 39.610", "Ge -0.001 3.850 39.609", "Ge 3.849 0.001 39.609", "Ge 3.849 3.851 39.609", "Ge 1.925 0.001 41.067", "Ge 1.924 3.851 41.067", "Ge 5.774 0.000 41.067", "Ge 5.774 3.850 41.067", "Ge 1.924 1.926 42.525", "Ge 1.924 5.775 42.525", "Ge 5.774 1.925 42.525", "Ge 5.774 5.774 42.526", "Ge -0.001 1.926 43.983", "Ge -0.001 5.775 43.983", "Ge 3.849 1.925 43.983", "Ge 3.849 5.775 43.983", "Ge 0.000 0.001 45.441", "Ge 0.000 3.850 45.441", "Ge 3.850 0.000 45.441", "Ge 3.850 3.850 45.442", "Ge 1.925 0.000 46.899", "Ge 1.925 3.849 46.899", "Ge 5.775 0.001 46.899", "Ge 5.775 3.851 46.900", "Ge 1.924 1.925 48.357", "Ge 1.924 5.774 48.357", "Ge 5.773 1.926 48.357", "Ge 5.774 5.776 48.357", "Ge -0.001 1.925 49.815", "Ge 0.000 5.775 49.816", "Ge 3.849 1.925 49.816", "Ge 3.849 5.775 49.815", "Ge 0.000 0.001 51.274", "Ge 0.000 3.850 51.273", "Ge 3.850 0.000 51.273", "Ge 3.850 3.851 51.273", "Ge 1.925 0.001 52.732", "Ge 1.925 3.850 52.731", "Ge 5.775 0.000 52.731", "Ge 5.775 3.850 52.731", "Ge 1.924 1.926 54.187", "Ge 1.924 5.775 54.187", "Ge 5.774 1.925 54.187", "Ge 5.774 5.775 54.187", "Ge -0.001 1.925 55.649", "Ge -0.001 5.775 55.649", "Ge 3.849 1.925 55.649", "Ge 3.849 5.775 55.649"], "doped": ["Si 0.001 -0.001 0.694", "Si 0.001 3.849 0.694", "Si 3.851 -0.001 0.694", "Si 3.851 3.849 0.694", "Si 1.926 -0.001 2.045", "Si 1.926 3.849 2.045", "Si 5.776 -0.001 2.045", "Si 5.776 3.849 2.045", "Si 1.926 1.924 3.403", "Si 1.926 5.774 3.403", "Si 5.776 1.924 3.403", "Si 5.776 5.774 3.403", "Si 0.001 1.924 4.759", "Si 0.001 5.774 4.759", "Si 3.851 1.924 4.759", "Si 3.851 5.774 4.759", "Si 0.001 -0.001 6.114", "Si 0.001 3.849 6.115", "Si 3.851 -0.001 6.114", "Si 3.851 3.849 6.115", "Si 1.926 -0.001 7.470", "Si 1.926 3.849 7.471", "Si 5.776 -0.001 7.471", "Si 5.776 3.849 7.471", "Si 1.926 1.924 8.826", "Si 1.926 5.774 8.826", "Si 5.776 1.924 8.827", "Si 5.776 5.774 8.827", "Si 0.001 1.924 10.183", "Si 0.001 5.774 10.183", "Si 3.850 1.924 10.183", "Si 3.850 5.774 10.183", "Si 0.001 -0.001 11.539", "Si 0.002 3.849 11.538", "Si 3.850 -0.001 11.539", "Si 3.850 3.849 11.538", "Si 1.926 -0.001 12.896", "Si 1.926 3.849 12.895", "Si 5.776 -0.001 12.895", "Si 5.776 3.849 12.892", "Si 1.926 1.925 14.252", "Si 1.926 5.773 14.252", "Si 5.776 1.926 14.249", "Si 5.776 5.772 14.249", "Si 0.000 1.926 15.607", "Si 0.000 5.772 15.607", "Si 3.853 1.926 15.607", "Si 3.853 5.772 15.607", "Si -0.002 -0.001 16.959", "Si 0.000 3.849 16.966", "Si 3.854 -0.001 16.959", "Si 3.852 3.849 16.966", "Si 1.926 -0.001 18.306", "Si 1.926 3.849 18.321", "Si 5.776 -0.001 18.321", "Si 5.776 3.849 18.326", "Si 1.926 1.916 19.668", "Si 1.926 5.782 19.668", "Si 5.776 1.922 19.681", "Si 5.776 5.776 19.681", "Si 0.008 1.917 21.030", "Si 0.008 5.781 21.030", "Si 3.844 1.917 21.030", "Si 3.844 5.781 21.030", "Si 0.004 -0.001 22.401", "Si 0.018 3.849 22.370", "Si 3.849 -0.001 22.401", "Si 3.834 3.849 22.370", "Si 1.926 -0.001 23.767", "Si 1.926 3.849 23.755", "Si 5.776 -0.001 23.759", "Si 5.776 3.849 23.684", "Si 1.926 1.929 25.126", "Si 1.926 5.770 25.126", "Si 5.776 1.965 25.069", "Si 5.776 5.734 25.069", "Si -0.026 1.945 26.451", "Si -0.026 5.753 26.451", "Si 3.878 1.945 26.451", "Si 3.878 5.753 26.451", "Ge -0.086 -0.001 27.786", "Ge -0.005 3.849 27.902", "Ge 3.939 -0.001 27.786", "Ge 3.858 3.849 27.902", "Tl 1.926 -0.001 29.364", "Ge 1.926 3.849 29.373", "Ge 5.776 -0.001 29.344", "Ge 5.776 3.849 29.378", "Ge 1.926 2.023 30.995", "Ge 1.926 5.674 30.995", "Ge 5.776 1.917 30.832", "Ge 5.776 5.781 30.832", "Ge -0.036 1.958 32.360", "Ge -0.037 5.740 32.360", "Ge 3.889 1.957 32.360", "Ge 3.889 5.740 32.360", "Ge -0.005 -0.001 33.791", "Ge -0.051 3.849 33.864", "Ge 3.857 -0.001 33.791", "Ge 3.904 3.849 33.864", "Ge 1.926 -0.001 35.247", "Ge 1.926 3.849 35.253", "Ge 5.776 -0.001 35.262", "Ge 5.776 3.849 35.361", "Ge 1.926 1.922 36.716", "Ge 1.926 5.775 36.716", "Ge 5.776 1.897 36.758", "Ge 5.776 5.800 36.758", "Ge 0.012 1.914 38.191", "Ge 0.012 5.783 38.191", "Ge 3.839 1.914 38.191", "Ge 3.839 5.783 38.191", "Ge 0.013 -0.001 39.655", "Ge 0.004 3.849 39.636", "Ge 3.839 -0.001 39.655", "Ge 3.848 3.849 39.636", "Ge 1.926 -0.001 41.119", "Ge 1.926 3.849 41.096", "Ge 5.775 -0.001 41.095", "Ge 5.775 3.849 41.090", "Ge 1.926 1.930 42.560", "Ge 1.926 5.768 42.560", "Ge 5.775 1.925 42.549", "Ge 5.775 5.772 42.549", "Ge -0.002 1.926 44.010", "Ge -0.002 5.771 44.010", "Ge 3.853 1.926 44.010", "Ge 3.853 5.771 44.010", "Ge 0.000 -0.001 45.462", "Ge -0.002 3.849 45.467", "Ge 3.851 -0.001 45.462", "Ge 3.853 3.849 45.467", "Ge 1.926 -0.001 46.917", "Ge 1.926 3.849 46.919", "Ge 5.775 -0.001 46.919", "Ge 5.775 3.849 46.924", "Ge 1.926 1.924 48.373", "Ge 1.926 5.774 48.373", "Ge 5.775 1.923 48.376", "Ge 5.775 5.775 48.376", "Ge 0.002 1.924 49.830", "Ge 0.002 5.775 49.830", "Ge 3.850 1.924 49.830", "Ge 3.850 5.775 49.830", "Ge 0.002 -0.001 51.285", "Ge 0.001 3.849 51.284", "Ge 3.850 -0.001 51.285", "Ge 3.850 3.849 51.284", "Ge 1.926 -0.001 52.739", "Ge 1.926 3.849 52.738", "Ge 5.776 -0.001 52.738", "Ge 5.776 3.849 52.738", "Ge 1.926 1.925 54.191", "Ge 1.926 5.774 54.191", "Ge 5.776 1.924 54.191", "Ge 5.776 5.774 54.191", "Ge 0.001 1.924 55.649", "Ge 0.001 5.774 55.649", "Ge 3.851 1.924 55.649", "Ge 3.851 5.774 55.649"]}, "run_times": ["r²SCAN relaxation in our DFT code, 21 runs (160 atoms): 106 to 680 s each on 16 vCPUs (AMD EPYC, Intel Xeon).", "search of the dopant's sites with the learned potential PET-MAD (160 atoms): 348 s on 16 vCPUs (AMD EPYC).", "r²SCAN single point in our DFT code, 17 runs (2 to 160 atoms): 4 to 649 s each on 16 vCPUs (AMD EPYC, Intel Xeon).", "r²SCAN single point in our DFT code, 13 runs (160 to 320 atoms): 180 to 617 s each on 32 vCPUs (AMD EPYC).", "r²SCAN relaxation in our DFT code, 7 runs (160 to 320 atoms): 99 to 246 s each on 32 vCPUs (AMD EPYC).", "run in our DFT code that needed a larger machine, 3 runs (160 atoms): 436 to 751 s each on 60 vCPUs (Intel Xeon).", "r²SCAN single point in our DFT code, 3 runs (160 atoms): 547 to 1,212 s each on 60 vCPUs (Intel Xeon).", "r²SCAN single point in our DFT code (160 atoms): 4,075 s on 16 vCPUs (AMD EPYC).", "HSE06 single point in our DFT code, 8 runs (160 atoms): 99 to 320 s each on 32 vCPUs (AMD EPYC).", "HSE06 single point in our DFT code, 2 runs (2 atoms): 7 to 8 s each on 16 vCPUs (AMD EPYC).", "r²SCAN band edges of a bulk crystal in our DFT code, 4 runs (2 atoms): 4 to 6 s each on 16 vCPUs (AMD EPYC).", "HSE06 band edges of a bulk crystal in our DFT code, 2 runs (2 atoms): 6 to 8 s each on 16 vCPUs (AMD EPYC)."]}